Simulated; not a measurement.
{"formula": "ZnZrN2", "space_group": "P3m1", "property": "surface energy and band edges", "of": {"face": "(1 0 -1 2)", "terminations": ["Zn, with N at 0.09 Å beneath it as cut", "ZrN, with N at 0.39 Å beneath it as cut"]}, "method": {"name": "r²SCAN on a slab", "program": "dft"}, "notes": ["The cut breaks 7.9 Zn–N (1.93 to 2.14 Å) and 7.9 Zr–N (2.13 to 2.33 Å) bonds per nm², for the two new faces together.", "The slab's two sides differ, so its energy and stress are their means, and any pair of numbers is in the order of the terminations.", "The slab is bare and stoichiometric. A learned potential (PET-OMat) chose its cut.", "The remaining notes are on the crystal's structure and ground state.", "The gap in r²SCAN is typically 20 to 30% too narrow, by our tests."], "caution": "Some of these results are doubtful; see the notes after them.", "structure": {"cell": {"a": 3.279, "c": 5.274}, "sites": [["Zn", "1a", 0, 0, 0], ["Zr", "1b", "1/3", "2/3", 0.4479], ["N", "1a", 0, 0, 0.6332], ["N", "1c", "2/3", "1/3", 0.1898]], "relaxed_in": "r²SCAN", "starting_structure": "a calculated one from the Materials Project", "slab": {"atoms": 40, "thickness_A": 19.3, "surface_cell": {"a": 3.28, "b": 7.75, "gamma": 90.0}}}, "values": {"mean_surface_energy_J_per_m2": null, "ionisation_energy_eV": null, "electron_affinity_eV": null}, "ground_state": {"method": "r²SCAN", "program": "dft", "energy_above_hull_meV_per_atom": 0, "magnetic_order": "none"}, "notes_on_the_results": {"notes": ["As cut, the slab has an electric field inside, from a polar cut or from charge that passes between its sides, and it wasn't relaxed. Another termination of this face needn't have one. Such a field tilts a slab's levels, and makes its energy depend on its thickness. So its figures are unreliable, and none is given as a value."], "on_the_method": {"known_error": "None applies, since it gives no value."}}, "run_times": {"this_property": ["The learned potential PET-OMat, first guess at the structure, which DFT may not use (4 atoms): 9 s on 4 vCPUs (AMD EPYC).", "The learned potential PET-OMat, screening and relaxations of candidate slabs, 5 runs (at most 128 atoms): from 33 s (1 face) to 4.7 min (12 faces) on 16 vCPUs, summing to 8.5 min.", "r²SCAN single point, 9 runs: from 15 s (40 atoms, 21 k-points, cell with vacuum) to 2.1 min (32 atoms, 153 k-points, cell with vacuum) on 16 vCPUs (AMD EPYC), summing to 8.4 min.", "r²SCAN single point, 9 runs: from 5 s (4 atoms, 240 k-points) to 63 s (4 atoms, 4,080 k-points) on 4 vCPUs, summing to 3.6 min.", "r²SCAN relaxation in a fixed cell, 2 runs (12 k-points, cell with vacuum): 14 s (28 atoms, 5 steps) and 22 s (44 atoms, 6 steps) on 16 vCPUs (AMD EPYC).", "r²SCAN single point with band energies (44 atoms, 16 k-points, bands at 38 k-points, cell with vacuum): 57 s on 16 vCPUs (AMD EPYC).", "r²SCAN single point with band energies, 2 runs (4 atoms, bands at 1 k-point): 5 s (240 k-points) and 5 s (196 k-points) on 4 vCPUs (AMD EPYC).", "HSE06 single point with band energies, 2 runs (4 atoms, 240 k-points): 7 s (bands at 1 k-point) and 10 s (bands at 2 k-points) on 16 vCPUs (AMD EPYC).", "HSE06 single point (28 atoms, 9 k-points, cell with vacuum): 3.5 min on 16 vCPUs (AMD EPYC).", "Together these used 6.2 vCPU-hours.", "These runs were for 5 cuts of its faces together."]}}